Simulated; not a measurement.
{"formula": "La5Ir2Sn2", "space_group": "Cmce", "property": "plasma frequency and Fermi velocity", "method": {"name": "r²SCAN", "program": "The DFT code and BoltzTraP2 26.3.1", "known_error": "In our tests on 28 metals, its plasma frequencies missed the measured ones by 13% in the median and were mostly too high, most of all in the magnets Fe and FeSn, at 1.7 and 2.6 times the measured."}, "notes": ["BoltzTraP2 interpolated the bands from 1269 irreducible k-points. The sums over the Fermi surface are at 300 K, without spin–orbit coupling. The plasma frequency is Drude's, unscreened. All electrons are taken to have one mean free path λ, which isn't calculated. Correlations that make electrons heavier are left out."], "values": {"plasma_frequency_eV": 2.15, "rms_fermi_velocity_1e5_m_per_s": 2.62, "resistivity_times_mean_free_path_1e-16_ohm_m2": 30.9, "lowest_plasma_frequency_eV": 1.74, "highest_plasma_frequency_eV": 2.69, "resistivity_times_mean_free_path_along_best_axis_1e-16_ohm_m2": 21.9, "resistivity_times_mean_free_path_along_worst_axis_1e-16_ohm_m2": 41.8}, "structure": {"cell": {"a": 16.199, "b": 8.888, "c": 7.447}, "sites": [["La", "4a", 0, 0, 0], ["La", "16g", 0.1201, 0.1795, 0.3539], ["Ir", "8f", 0, 0.1206, 0.6381], ["Sn", "8d", 0.2116, 0, 0]], "relaxed_in": "r²SCAN", "starting_structure": "a calculated one from the Alexandria database"}, "ground_state": {"method": "r²SCAN", "program": "dft", "energy_above_hull_meV_per_atom": 107, "magnetic_order": "none"}, "notes_on_the_results": {"notes": ["The plasma frequency is 2.69 eV along c, 1.91 along b and 1.74 along a, with a root mean square of 2.15. On their own k-mesh, these sums have 0.77 states per eV and atom at the Fermi level.", "The resistivity times λ is 21.9 × 10⁻¹⁶ Ω m² along c, 36.2 along b and 41.8 along a, with a harmonic mean of 30.9."]}, "run_times": {"this_property": ["r²SCAN single point with band energies, 10 runs (18 atoms, 90 k-points): from 28 s (bands at 36 k-points) to 2.8 min (bands at 320 k-points) on 16 vCPUs (Intel Xeon), summing to 19 min.", "BoltzTraP2, band interpolation and Boltzmann transport, 5 runs (18 atoms, 9 bands): from 3 s (36 irreducible k-points) to 14 s (1,269 irreducible k-points) on 4 vCPUs (AMD EPYC), summing to 28 s.", "Together these used 5.1 vCPU-hours."]}}